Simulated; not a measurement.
{"series": "Guests put into the same voids of amorphous Ta₃₉Al₁₄N₄₇, in which only the guest changes", "guest": "Y", "host": "amorphous Ta₃₉Al₁₄N₄₇", "what": "One extra Y atom, put in turn into each cell's roomiest void and the roomiest that lies 4.5 Å or more from that, and the lowest way that was found out of the place in which it comes to rest. That can be the site of a host atom, which it has pushed away. These are single hops, often uphill or with neighbours moving too, and not a path across the film.", "method": "Plane-wave PAW DFT in our DFT code, in neutral cells at the host's own lattice, with a Gaussian smearing of 0.1 eV and no vibrational terms. r²SCAN relaxed the atoms to about 0.025 eV/Å, and ran climbing-image elastic bands to 0.06, at the one k-point (¼, ¼, ¼) and without the program's default test that a top has only one unstable direction. Its energies are single points with a search for lower electronic states, on a shifted 2×2×2 mesh, with a smooth cutoff centred on 510 eV, and are extrapolated to no smearing. PBEsol and RPBE have the same structures, scaled to the host's volume in that functional, with no relaxation or search of their own, so a very low barrier can come out negative. They start from r²SCAN's state, or for a foreign guest from V to Ni afresh, with a moment on it.", "search": "The learned potential PET-MAD-S 1.6 let the guest fall, up to six times, to any lower state that it found within 2 Å or behind a barrier under 0.3 eV. It then pulled it in up to 16 directions until it rested in a well 2 Å or more away, and relaxed up to six of those paths. r²SCAN ran up to four of the lowest. From r²SCAN's start, another learned potential then made bands to up to 32 points around the guest, and r²SCAN ran up to three of the lowest. Where r²SCAN met a lower start, both searches proposed again from there, for up to six rounds in all. r²SCAN's lowest band from the last start that moves the guest 1.8 Å or more is given, with any that ends in a well preferred.", "definitions": "The solution energy is the cell's with the guest, less the host's and that of an atom of the guest's element. Where the host relaxed to a lower state once the guest was taken out, that state is the reference (host_settled_by_eV). The barrier is the path's top over its start, and the top over the element is the sum of those two. Any settling of the glass along the path counts in its top and end. An element's reference is its crystal, relaxed in each functional: hexagonal close-packed Y (μB an atom: 0.7 in r²SCAN, though the real metal is no magnet). A rate is (kT/h) exp(−barrier/kT), with that prefactor assumed, for a guest that is already at the start. It ignores the hop back, and so is no rate of diffusion. Neighbours lie within 0.45 Å of the sum of the two covalent radii. Charges and volumes are Bader's, and are null where the program warned of unstable basins at or beside the guest, and for Be, whose charges proved erratic. Moments are Hirshfeld's, and in a host that is otherwise no magnet a small one on the cell alone may be an artefact. atoms_near lists those within 3.6 Å of the guest, by their x, y and z from it in Å. band is at the one k-point, and gives each image's distance of the guest from its start in Å, and its energy in eV. Of the other bands, an unfinished one was usually stopped as too high, so its top is no saddle, and one to no well ends under 0.05 eV below its top. band's_warnings are the program's own codes. estimated_change_at_a_relaxed_volume_eV comes from the pressures and the bulk modulus, and isn't included in any value.", "lab_check": "This missed its check. It rests on three loose measurements of Cu's activation energy, with a mark of 25% on average. The last probably includes the energy of solution, and our mean top over the element is 58% under it. We found no value that we could use for amorphous Ta–N, Ta–Si–N, Ti–Si–N, W–N or a carbide. In 32 scored cases in metallic glasses the same barrier was on average 53% off, and too low in all. So these single hops' barriers and rates shouldn't be taken for those of long-range diffusion. No solution energy was checked.", "known_errors": "Sites differ, so in nitrides and carbides a case's mean solution energy has a standard error of about 0.24 eV (34% of its typical size), and its mean barrier one of 0.23 eV (18%). In other hosts those are 0.16 eV (26%) and 0.18 eV (16%). A missed path leaves a barrier too high, and a missed site leaves a solution energy too high and usually its barrier too low. A settling of the glass that no run exposed counts as binding, and leaves a solution energy too low. The later rounds of the search lowered the first round's top by over 0.1 eV in 161 of 791 voids. In 5% of hops the motion across the top is chiefly the host's, so the barrier of the guest's own step may differ. In 15 cases, a search twice as hard from another seed moved 90 solution energies by a mean of 0.24 eV (31% of their mean size): 22 down and 14 up by over 0.1 eV, and at worst by 2.0. It moved 88 barriers by a mean of 0.29 eV (22% of their mean size): 22 down and 24 up by over 0.1 eV, and at worst by 2.5. It moved those 15 cases' mean barriers by a mean of 0.16 eV (12% of their mean size). Going from the one k-point to the mesh moved 1309 barriers of voids and vacancies by a mean of 0.05 eV (5% of their mean size), and a 3×3×3 mesh then moved 16 voids' barriers by a mean of 0.02 eV (1% of their mean size). VASP's r²SCAN, on the same structures, differed from 23 barriers by a mean of 0.005 eV (0.5% of their mean size). The test of a top's order left 13 voids' barriers unchanged, 12 of them in metallic glasses. Three more, in trial cells of nitrides, gave no comparison, as the repeat found a lower start. No larger cell was tried.", "the_host": {"cells": "3 periodic cells with no surface, chosen from four or five for a low energy and no strong Bragg peak, though so small a cell can be partly ordered or demixed. Learned potentials quenched them from the melt (NEP89, under 1 GPa, at about 500 and 600 K/ps; PET-MAD-S 1.6 at about 200 K/ps), with springs to keep hot anions from pairing. The learned PET-MAD-S 1.6 annealed each briefly and kept whichever of 430 or more local disturbances, swaps of unlike atoms among them, lowered it, and r²SCAN relaxed it to about zero stress. Such a glass can still settle further, and a deposited film can be more porous, less pure or crystalline.", "atoms_in_a_cell": {"Al": 16, "N": 52, "Ta": 44}, "in_r²SCAN_without_spin": {"density_g_cm3": 11.05, "one_cell's_rough_bulk_modulus_GPa": 220, "states_at_the_Fermi_level_per_eV_and_atom": 0.23}}, "over_the_voids": {"solution_energy_eV": {"count": 6, "mean": {"r²SCAN": -0.47, "PBEsol": -0.64, "RPBE": -0.31}, "r²SCAN's_range": [-2.1, 0.6], "r²SCAN's_standard_error": 0.4, "methods'_agreement_beyond_0.05_eV": {"on_each_member's_sign": {"agree": 4, "disagree": 1, "too_close_to_tell": 1}, "on_each_pair's_order": {"agree": 11, "disagree": 3, "too_close_to_tell": 1}}}, "barrier_eV": {"count": 6, "mean": {"r²SCAN": 1.98, "PBEsol": 1.93, "RPBE": 1.74}, "r²SCAN's_range": [1.01, 2.91], "r²SCAN's_standard_error": 0.27, "methods'_agreement_beyond_0.05_eV": {"on_each_member's_sign": {"agree": 6, "disagree": 0}, "on_each_pair's_order": {"agree": 13, "disagree": 2}}}, "top_over_the_element_eV": {"count": 6, "mean": {"r²SCAN": 1.51, "PBEsol": 1.29, "RPBE": 1.43}, "r²SCAN's_range": [0.81, 2.56], "r²SCAN's_standard_error": 0.29, "methods'_agreement_beyond_0.05_eV": {"on_each_member's_sign": {"agree": 6, "disagree": 0}, "on_each_pair's_order": {"agree": 12, "disagree": 3}}}}, "voids": [{"cell": 1, "took_the_site_of_a_host_atom": "Ta", "solution_energy_eV": {"r²SCAN": 0.18, "PBEsol": 0.04, "RPBE": 0.1}, "barrier_eV": {"r²SCAN": 1.94, "PBEsol": 1.96, "RPBE": 1.82}, "top_over_the_element_eV": {"r²SCAN": 2.12, "PBEsol": 2.01, "RPBE": 1.92}, "end_over_start_eV": {"r²SCAN": 1.68, "PBEsol": 1.6, "RPBE": 1.67}, "log10_of_the_hop's_rate_per_s": {"100 °C": {"r²SCAN": -13.4, "PBEsol": -13.6, "RPBE": -11.6, "spread": 2.0}, "400 °C": {"r²SCAN": -1.4, "PBEsol": -1.6, "RPBE": -0.5, "spread": 1.1}}, "in_r²SCAN": {"start's_distance_from_the_void_Å": 2.2, "at_the_start": {"neighbours": {"Al": {"count": 6, "shortest_Å": 3.02, "mean_Å": 3.18}, "N": {"count": 5, "shortest_Å": 2.15, "mean_Å": 2.31}, "Ta": {"count": 7, "shortest_Å": 2.9, "mean_Å": 3.48}}, "charge_e": 1.9, "volume_Å³": 12.7, "moment_μB": 0.0, "atoms_near": "N 1.76 -0.56 1.09; N -1.80 -1.20 0.45; N -1.32 1.54 -1.02; N -0.16 -1.48 -1.92; N -0.27 1.81 1.69; Ta -1.34 0.20 -2.57; Al -1.67 2.45 0.60; Al 1.51 -2.39 1.08; Al -2.68 -0.15 1.66; Ta 1.54 -0.71 -2.71; Al 1.69 0.11 2.74; Al 3.20 -0.67 -0.01; Ta -1.10 -3.16 0.38; Al 1.42 2.67 1.51; N 2.14 2.63 -0.23; Ta 1.28 2.45 -2.17; N 3.13 0.17 -1.68; N 0.05 -2.89 2.12; Ta -3.19 -1.26 -1.07"}, "host_atoms_displaced_over_1_Å_at_the_start": {"N": 1, "Ta": 2}, "rise_in_the_cell's_pressure_on_insertion_GPa": 4.57, "estimated_change_at_a_relaxed_volume_eV": {"solution_energy": -0.38, "barrier": -0.15}, "at_the_top": {"neighbours": {"Al": {"count": 4, "shortest_Å": 2.66, "mean_Å": 2.92}, "N": {"count": 7, "shortest_Å": 2.2, "mean_Å": 2.51}, "Ta": {"count": 7, "shortest_Å": 3.05, "mean_Å": 3.53}}, "charge_e": 1.9, "volume_Å³": 12.5, "moment_μB": 0.0, "atoms_near": "N -1.40 -0.62 -1.59; N 2.15 -0.08 -0.48; N -1.83 0.77 1.02; N 0.47 -2.31 0.42; N 0.21 2.39 0.31; Al -2.33 0.96 -0.85; Al 2.42 0.56 1.21; Al 2.03 -1.96 -0.54; N 1.07 0.75 2.74; N -1.07 1.89 -2.14; Ta -0.45 2.02 2.24; Ta -0.71 -2.60 -1.42; Al -1.08 3.12 -0.74; Ta -2.69 -0.42 2.31; N 0.44 -1.37 -3.26"}, "moving_most_across_the_top": "the guest", "at_the_end": {"neighbours": {"Al": {"count": 3, "shortest_Å": 2.71, "mean_Å": 2.8}, "N": {"count": 6, "shortest_Å": 2.26, "mean_Å": 2.45}, "Ta": {"count": 7, "shortest_Å": 2.94, "mean_Å": 3.4}}, "charge_e": 1.79, "volume_Å³": 13.0, "moment_μB": 0.0}, "jump_Å": 2.11, "neighbours_left_behind": 9, "other_atoms_that_moved_over_1_Å": ["N 1.4", "Al 1.3", "N 1.0"], "band": [[0.0, 0.0], [0.1, 0.1], [0.2, 0.59], [0.7, 0.85], [0.8, 1.04], [1.7, 1.89], [2.1, 1.63]], "other_bands'_tops_eV": ["1.89", "2.76 (unfinished)", "3.22 (unfinished)"], "proposed_paths_that_gave_no_band": 1, "moved_with_spin": false, "rise_in_the_cell's_pressure_from_start_to_top_GPa": 0.8}}, {"cell": 1, "solution_energy_eV": {"r²SCAN": 0.6, "PBEsol": 0.21, "RPBE": 0.57}, "barrier_eV": {"r²SCAN": 1.96, "PBEsol": 2.23, "RPBE": 1.64}, "top_over_the_element_eV": {"r²SCAN": 2.56, "PBEsol": 2.44, "RPBE": 2.21}, "end_over_start_eV": {"r²SCAN": 1.76, "PBEsol": 1.97, "RPBE": 1.49}, "log10_of_the_hop's_rate_per_s": {"100 °C": {"r²SCAN": -13.6, "PBEsol": -17.2, "RPBE": -9.3, "spread": 7.9}, "400 °C": {"r²SCAN": -1.5, "PBEsol": -3.5, "RPBE": 0.8, "spread": 4.3}}, "in_r²SCAN": {"start's_distance_from_the_void_Å": 2.2, "at_the_start": {"neighbours": {"Al": {"count": 6, "shortest_Å": 2.73, "mean_Å": 2.94}, "N": {"count": 6, "shortest_Å": 2.33, "mean_Å": 2.47}, "Ta": {"count": 4, "shortest_Å": 3.1, "mean_Å": 3.43}}, "charge_e": 1.85, "volume_Å³": 12.7, "moment_μB": 0.0, "atoms_near": "N -0.40 2.22 0.56; N -0.22 -2.20 -0.83; N -2.01 -0.02 -1.26; N 0.80 -0.15 2.23; N -1.82 -0.90 1.58; Al -0.79 -1.19 -2.32; N 0.06 1.77 -2.17; Al -0.27 -1.72 2.25; Al -2.88 0.08 0.38; Al 0.97 2.62 -0.82; Al 2.62 -0.24 1.60; Ta 2.83 -0.45 -1.18; Ta 0.94 2.17 2.04; Al -1.76 1.59 -2.09"}, "host_atoms_displaced_over_1_Å_at_the_start": {"Al": 1, "N": 1, "Ta": 1}, "rise_in_the_cell's_pressure_on_insertion_GPa": 3.5, "estimated_change_at_a_relaxed_volume_eV": {"solution_energy": -0.22, "barrier": -0.43}, "at_the_top": {"neighbours": {"Al": {"count": 5, "shortest_Å": 2.79, "mean_Å": 3.23}, "N": {"count": 6, "shortest_Å": 2.23, "mean_Å": 2.54}, "Ta": {"count": 7, "shortest_Å": 3.04, "mean_Å": 3.45}}, "charge_e": 1.82, "volume_Å³": 14.3, "moment_μB": 0.0, "atoms_near": "N -0.71 -1.45 1.54; N 2.03 0.52 -1.21; N -2.20 0.84 0.84; N -0.23 2.51 -0.43; N -1.74 1.02 -1.85; N 2.08 -1.69 0.75; Al -2.42 -0.92 1.03; Ta 0.88 2.15 -1.97; Ta 2.81 0.96 0.66; Al -2.09 2.33 -0.19; N -2.65 -1.53 -0.75; Al -1.31 -2.97 0.06; Ta 1.62 -0.64 -2.80; N 1.77 -2.30 -1.82; Ta -1.39 -0.54 -3.11; Ta 0.87 -2.75 1.91; Al 0.78 3.25 0.92; Al -0.57 -0.66 3.40; N 0.37 0.75 -3.46"}, "moving_most_across_the_top": "N, 2.7 Å from the guest", "at_the_end": {"neighbours": {"Al": {"count": 5, "shortest_Å": 2.83, "mean_Å": 3.16}, "N": {"count": 6, "shortest_Å": 2.26, "mean_Å": 2.48}, "Ta": {"count": 6, "shortest_Å": 3.01, "mean_Å": 3.39}}, "charge_e": 1.85, "volume_Å³": 13.7, "moment_μB": 0.0}, "jump_Å": 1.98, "neighbours_left_behind": 6, "other_atoms_that_moved_over_1_Å": ["Al 2.1", "N 1.1", "Ta 1.1"], "band": [[0.0, 0.0], [0.1, 0.31], [0.2, 0.22], [0.1, 0.69], [0.2, 1.25], [0.3, 1.29], [1.5, 1.69], [2.0, 1.84], [2.1, 1.94], [2.1, 1.77], [2.0, 1.78]], "band's_warnings": ["neb_end_point"], "other_bands'_tops_eV": ["2.82 (unfinished)", "3.06 (unfinished)", "3.56 (unfinished)", "4.24 (unfinished)"], "proposed_paths_that_gave_no_band": 1, "moved_with_spin": false, "rise_in_the_cell's_pressure_from_start_to_top_GPa": 2.44}}, {"cell": 2, "doubts": ["Some of these results are doubtful; see the notes after them."], "solution_energy_eV": {"r²SCAN": -0.74, "PBEsol": -1.27, "RPBE": -0.65}, "barrier_eV": {"r²SCAN": 1.63, "PBEsol": 1.7, "RPBE": 1.57}, "top_over_the_element_eV": {"r²SCAN": 0.88, "PBEsol": 0.42, "RPBE": 0.92}, "end_over_start_eV": {"r²SCAN": 1.13, "PBEsol": 1.26, "RPBE": 1.08}, "log10_of_the_hop's_rate_per_s": {"100 °C": {"r²SCAN": -9.1, "PBEsol": -10.0, "RPBE": -8.3, "spread": 1.7}, "400 °C": {"r²SCAN": 1.0, "PBEsol": 0.5, "RPBE": 1.4, "spread": 0.9}}, "in_r²SCAN": {"start's_distance_from_the_void_Å": 1.3, "at_the_start": {"neighbours": {"Al": {"count": 1, "shortest_Å": 3.52, "mean_Å": 3.52}, "N": {"count": 5, "shortest_Å": 2.3, "mean_Å": 2.46}, "Ta": {"count": 10, "shortest_Å": 3.03, "mean_Å": 3.39}}, "charge_e": 1.8, "volume_Å³": 14.5, "moment_μB": 0.0, "atoms_near": "N -0.53 -2.14 -0.67; N -2.29 0.23 -0.66; N -0.82 0.32 2.31; N 0.60 -1.84 1.64; N 2.04 0.72 1.43; Ta 2.44 -1.54 0.94; Ta -2.68 0.81 1.30; Ta -2.55 -1.84 -0.09; N 0.10 3.19 -0.94; Ta 2.87 1.67 -0.40; Ta -1.31 -1.71 2.60; Ta -2.04 0.01 -2.75; N 2.13 -2.70 -0.59; Ta 1.14 -0.31 3.28; Ta 1.07 2.01 -2.67; Al 0.90 -0.74 -3.32; N -2.24 2.73 0.19; Al -1.64 2.75 -1.59"}, "host_atoms_displaced_over_1_Å_at_the_start": {"N": 1, "Ta": 1}, "rise_in_the_cell's_pressure_on_insertion_GPa": 1.55, "estimated_change_at_a_relaxed_volume_eV": {"solution_energy": -0.02, "barrier": -0.04}, "at_the_top": {"neighbours": {"Al": {"count": 4, "shortest_Å": 2.97, "mean_Å": 3.02}, "N": {"count": 6, "shortest_Å": 2.3, "mean_Å": 2.46}, "Ta": {"count": 6, "shortest_Å": 3.05, "mean_Å": 3.23}}, "charge_e": 1.83, "volume_Å³": 13.1, "moment_μB": 0.0, "atoms_near": "N -0.07 1.51 -1.74; N 1.96 -1.04 0.65; N -0.84 -1.49 1.67; N -0.38 1.49 1.99; N -2.31 1.06 -0.23; N 2.05 1.65 0.44; Al 1.53 2.23 -1.22; Al -1.83 1.05 -2.11; Al -1.52 2.50 0.78; Ta 1.88 0.60 2.33; Ta -2.79 -1.05 0.67; Al -0.97 -0.10 2.94; Ta 2.86 -0.20 -1.17; N -2.47 -1.43 -1.29; Ta 0.88 0.23 -3.24; Ta 1.20 -2.08 2.41; Ta 1.19 -3.01 -1.08"}, "moving_most_across_the_top": "N, 4.5 Å from the guest", "at_the_end": {"neighbours": {"Al": {"count": 4, "shortest_Å": 2.97, "mean_Å": 3.01}, "N": {"count": 6, "shortest_Å": 2.28, "mean_Å": 2.45}, "Ta": {"count": 6, "shortest_Å": 3.0, "mean_Å": 3.25}}, "charge_e": 1.84, "volume_Å³": 13.1, "moment_μB": 0.0}, "jump_Å": 2.05, "neighbours_left_behind": 9, "other_atoms_that_moved_over_1_Å": ["Ta 1.7", "Al 1.3"], "band": [[0.0, 0.0], [0.0, 0.04], [0.2, 0.09], [0.0, 0.05], [0.1, 0.08], [0.5, 0.71], [1.0, 0.83], [1.1, 0.39], [1.7, 1.03], [1.9, 1.75], [2.0, 1.37]], "other_bands'_tops_eV": ["8.02"], "moved_with_spin": false, "rise_in_the_cell's_pressure_from_start_to_top_GPa": 0.62}, "notes_on_the_results": {"doubts": ["The motion across the top is chiefly that of other atoms, so the barrier of the hopping atom's own step may differ."]}}, {"cell": 2, "solution_energy_eV": {"r²SCAN": 0.07, "PBEsol": -0.43, "RPBE": 0.33}, "barrier_eV": {"r²SCAN": 1.01, "PBEsol": 1.07, "RPBE": 0.87}, "top_over_the_element_eV": {"r²SCAN": 1.08, "PBEsol": 0.65, "RPBE": 1.2}, "end_over_start_eV": {"r²SCAN": -0.31, "PBEsol": -0.24, "RPBE": -0.42}, "log10_of_the_hop's_rate_per_s": {"100 °C": {"r²SCAN": -0.7, "PBEsol": -1.6, "RPBE": 1.1, "spread": 2.7}, "400 °C": {"r²SCAN": 5.6, "PBEsol": 5.1, "RPBE": 6.6, "spread": 1.5}}, "in_r²SCAN": {"start's_distance_from_the_void_Å": 0.2, "at_the_start": {"neighbours": {"Al": {"count": 3, "shortest_Å": 2.84, "mean_Å": 2.86}, "N": {"count": 7, "shortest_Å": 2.33, "mean_Å": 2.42}, "Ta": {"count": 7, "shortest_Å": 2.87, "mean_Å": 3.32}}, "charge_e": null, "moment_μB": 0.0, "atoms_near": "N 1.04 1.98 0.68; N -0.51 -0.58 2.23; N 2.37 -0.20 0.14; N -0.47 1.75 -1.62; N 0.14 -2.46 0.05; N -2.24 -0.68 -0.80; N -1.94 1.36 0.89; Al -2.27 1.17 -1.23; Al 1.96 -2.02 0.52; Ta 2.01 1.60 -1.28; Al -1.13 -2.15 -1.55; Ta -2.50 -0.66 1.33; Ta -0.18 1.68 2.43; N -0.19 -1.23 -2.97; Ta -0.27 0.82 -3.37; Ta 2.89 1.36 1.51; Ta -1.00 -2.76 2.02"}, "host_atoms_displaced_over_1_Å_at_the_start": {}, "rise_in_the_cell's_pressure_on_insertion_GPa": 1.3, "estimated_change_at_a_relaxed_volume_eV": {"solution_energy": -0.01, "barrier": -0.04}, "at_the_top": {"neighbours": {"Al": {"count": 4, "shortest_Å": 2.7, "mean_Å": 3.04}, "N": {"count": 6, "shortest_Å": 2.21, "mean_Å": 2.52}, "Ta": {"count": 8, "shortest_Å": 2.78, "mean_Å": 3.59}}, "charge_e": null, "moment_μB": 0.0, "atoms_near": "N -0.69 -0.56 -2.03; N -0.37 -1.83 1.39; N 1.84 0.59 1.42; N -0.81 2.31 -0.40; Al 1.43 -1.24 1.93; Ta 1.37 2.42 0.08; N -2.79 0.09 0.36; N 1.25 1.57 -2.06; Al -2.33 -1.74 0.30; Ta -0.81 1.57 -2.33; Al -2.56 1.93 0.17; N 2.65 -1.80 0.63; Al -0.50 -2.58 -2.01; N -0.94 0.08 3.35; N 0.48 2.82 2.00"}, "moving_most_across_the_top": "the guest", "at_the_end": {"neighbours": {"Al": {"count": 3, "shortest_Å": 2.62, "mean_Å": 2.99}, "N": {"count": 6, "shortest_Å": 2.23, "mean_Å": 2.45}, "Ta": {"count": 7, "shortest_Å": 2.9, "mean_Å": 3.16}}, "charge_e": null, "moment_μB": 0.0}, "jump_Å": 2.54, "neighbours_left_behind": 11, "other_atoms_that_moved_over_1_Å": [], "band": [[0.0, 0.0], [0.0, 0.22], [0.2, 0.58], [0.9, 1.0], [1.5, 1.03], [2.2, 0.24], [2.5, -0.05], [2.5, -0.19]], "other_bands'_tops_eV": ["1.04", "1.46 (unfinished)", "1.94 (unfinished)"], "moved_with_spin": false, "rise_in_the_cell's_pressure_from_start_to_top_GPa": 0.78}}, {"cell": 3, "solution_energy_eV": {"r²SCAN": -2.1, "PBEsol": -1.21, "RPBE": -1.64}, "barrier_eV": {"r²SCAN": 2.91, "PBEsol": 2.61, "RPBE": 2.36}, "top_over_the_element_eV": {"r²SCAN": 0.81, "PBEsol": 1.41, "RPBE": 0.72}, "end_over_start_eV": {"r²SCAN": 1.96, "PBEsol": 1.56, "RPBE": 1.44}, "log10_of_the_hop's_rate_per_s": {"100 °C": {"r²SCAN": -26.4, "PBEsol": -22.4, "RPBE": -19.0, "spread": 7.4}, "400 °C": {"r²SCAN": -8.6, "PBEsol": -6.4, "RPBE": -4.5, "spread": 4.1}}, "in_r²SCAN": {"start's_distance_from_the_void_Å": 0.5, "at_the_start": {"neighbours": {"Al": {"count": 2, "shortest_Å": 3.37, "mean_Å": 3.44}, "N": {"count": 7, "shortest_Å": 2.39, "mean_Å": 2.6}, "Ta": {"count": 10, "shortest_Å": 3.07, "mean_Å": 3.33}}, "charge_e": null, "moment_μB": 0.0, "atoms_near": "N -0.91 1.80 1.28; N 2.00 0.91 0.97; N -0.88 -2.23 0.41; N 1.30 0.84 -1.98; N -1.95 -0.04 -1.67; N 1.56 -2.08 1.36; N 0.12 -1.60 -2.51; Ta 0.03 -1.44 2.71; Ta -0.47 0.65 -3.00; Ta -1.50 -2.26 -1.60; Ta 2.94 0.95 -0.82; Ta 0.76 1.78 2.58; Ta -3.27 0.30 -0.22; Al 0.63 -3.30 0.33; Ta 0.95 2.89 -1.57; Ta -2.31 0.70 2.46; Al -2.60 -2.01 1.20; Ta 2.92 -0.72 1.94"}, "host_atoms_displaced_over_1_Å_at_the_start": {"Al": 3, "N": 5, "Ta": 4}, "rise_in_the_cell's_pressure_on_insertion_GPa": 4.11, "estimated_change_at_a_relaxed_volume_eV": {"solution_energy": -0.32, "barrier": -0.43}, "at_the_top": {"neighbours": {"Al": {"count": 2, "shortest_Å": 2.79, "mean_Å": 2.94}, "N": {"count": 6, "shortest_Å": 2.23, "mean_Å": 2.61}, "Ta": {"count": 7, "shortest_Å": 3.02, "mean_Å": 3.48}}, "charge_e": 1.96, "volume_Å³": 15.1, "moment_μB": 0.0, "atoms_near": "N -1.50 1.42 -0.84; N 0.57 -0.12 -2.16; N -0.39 -1.30 1.82; Al 1.22 -2.10 1.37; N 1.63 -2.46 -0.30; N -0.50 -2.39 -1.69; N 1.68 2.19 -1.16; Ta -0.05 2.01 -2.26; N 2.04 -0.71 2.21; Al -2.21 -0.72 2.04; Ta -2.83 1.75 0.58; Ta 1.43 -2.10 -2.29; Ta -0.97 -0.81 -3.24; Ta 2.46 0.58 -2.44; Ta 0.49 -0.14 3.52; N -2.77 -0.82 -2.14"}, "moving_most_across_the_top": "the guest", "at_the_end": {"neighbours": {"Al": {"count": 3, "shortest_Å": 2.92, "mean_Å": 3.04}, "N": {"count": 6, "shortest_Å": 2.28, "mean_Å": 2.42}, "Ta": {"count": 8, "shortest_Å": 3.09, "mean_Å": 3.41}}, "charge_e": null, "moment_μB": 0.0}, "jump_Å": 2.82, "neighbours_left_behind": 10, "other_atoms_that_moved_over_1_Å": ["Ta 2.8", "N 1.1"], "band": [[0.0, 0.0], [0.3, 0.27], [0.3, 0.33], [0.5, 2.06], [0.5, 1.29], [0.4, 1.33], [0.5, 1.95], [1.7, 2.88], [2.8, 1.9], [2.8, 1.91], [2.8, 1.93]], "band's_warnings": ["neb_end_point"], "other_bands'_tops_eV": ["2.48 (to no well)"], "proposed_paths_that_gave_no_band": 1, "moved_with_spin": false, "rise_in_the_cell's_pressure_from_start_to_top_GPa": 2.13}}, {"cell": 3, "solution_energy_eV": {"r²SCAN": -0.84, "PBEsol": -1.2, "RPBE": -0.57}, "barrier_eV": {"r²SCAN": 2.46, "PBEsol": 2.03, "RPBE": 2.17}, "top_over_the_element_eV": {"r²SCAN": 1.62, "PBEsol": 0.83, "RPBE": 1.61}, "end_over_start_eV": {"r²SCAN": 2.23, "PBEsol": 1.61, "RPBE": 2.01}, "log10_of_the_hop's_rate_per_s": {"100 °C": {"r²SCAN": -20.3, "PBEsol": -14.6, "RPBE": -16.5, "spread": 5.7}, "400 °C": {"r²SCAN": -5.3, "PBEsol": -2.1, "RPBE": -3.1, "spread": 3.2}}, "host_settled_by_eV": {"r²SCAN": 0.27}, "in_r²SCAN": {"start's_distance_from_the_void_Å": 1.0, "at_the_start": {"neighbours": {"Al": {"count": 4, "shortest_Å": 2.75, "mean_Å": 3.09}, "N": {"count": 7, "shortest_Å": 2.38, "mean_Å": 2.55}, "Ta": {"count": 10, "shortest_Å": 3.02, "mean_Å": 3.5}}, "charge_e": null, "moment_μB": 0.0, "atoms_near": "N 0.56 1.17 -2.00; N 0.18 -1.77 1.59; N 2.56 0.02 -0.08; N -0.58 2.52 0.16; N -2.12 0.27 1.46; N -2.21 0.26 -1.44; N 1.27 0.60 2.28; Al -1.26 1.82 -1.64; Al -0.61 -2.49 -1.49; Ta 2.30 -1.19 1.57; Ta -0.73 -0.44 2.95; Ta 0.55 -0.75 -3.08; Al -1.93 2.09 1.52; Ta 2.68 1.17 -1.71; Al 1.27 -3.17 -0.10; Ta -3.47 -0.49 0.09"}, "host_atoms_displaced_over_1_Å_at_the_start": {"Al": 1, "Ta": 1}, "rise_in_the_cell's_pressure_on_insertion_GPa": 1.16, "estimated_change_at_a_relaxed_volume_eV": {"solution_energy": -0.06, "barrier": 0.0}, "at_the_top": {"neighbours": {"Al": {"count": 3, "shortest_Å": 2.86, "mean_Å": 2.9}, "N": {"count": 4, "shortest_Å": 2.15, "mean_Å": 2.63}, "Ta": {"count": 9, "shortest_Å": 3.12, "mean_Å": 3.44}}, "charge_e": null, "moment_μB": 0.0, "atoms_near": "N 0.33 2.12 -0.17; N -2.32 0.72 0.15; Al -1.52 2.41 0.29; Al -1.12 -2.65 -0.11; N 2.28 0.80 1.60; Al 0.76 -2.43 1.55; N -1.48 0.10 -2.65; Ta 2.89 -1.01 0.57; Ta 2.55 1.91 -0.07; N -0.33 -1.05 3.00; Ta 1.43 -2.68 -1.31; Ta 0.45 2.53 -2.17; Ta -1.01 -1.91 -2.66; N 1.16 -1.41 -2.91; Ta -3.20 -0.31 -1.50; Ta 1.65 -0.39 3.14"}, "moving_most_across_the_top": "the guest", "at_the_end": {"neighbours": {"Al": {"count": 3, "shortest_Å": 2.89, "mean_Å": 3.03}, "N": {"count": 4, "shortest_Å": 2.18, "mean_Å": 2.47}, "Ta": {"count": 8, "shortest_Å": 3.03, "mean_Å": 3.23}}, "charge_e": null, "moment_μB": 0.0}, "jump_Å": 2.34, "neighbours_left_behind": 13, "other_atoms_that_moved_over_1_Å": ["Ta 2.4", "N 1.9", "Al 1.5", "Ta 1.4"], "band": [[0.0, 0.0], [0.1, 1.22], [0.3, 1.12], [0.2, 2.15], [0.3, 1.91], [0.2, 1.75], [0.3, 1.38], [0.1, 1.65], [0.2, 1.71], [1.8, 2.4], [2.3, 2.12]], "other_bands'_tops_eV": ["3.30", "3.65", "3.84 (unfinished)", "6.78 (unfinished)", "4.45 (unfinished)"], "moved_with_spin": false, "rise_in_the_cell's_pressure_from_start_to_top_GPa": -0.04}}], "run_times": ["a search for paths on the learned potential PET-MAD-S 1.6 (113 atoms): 6,164 s on 16 vCPUs (AMD EPYC).", "r²SCAN relaxations and elastic bands in our DFT code, for a guest in a void, 19 runs (113 atoms): 32 to 286 s each on one H100.", "searches for saddles and their ends with a learned potential, and not DFT, 9 runs (113 atoms): 21 to 94 s each on one shared H100.", "a search for paths on the learned potential PET-MAD-S 1.6, 5 runs (113 atoms): 1,114 to 2,579 s each on 4 vCPUs (AMD EPYC, Intel Xeon).", "searches for lower electronic states, and single points in r²SCAN, PBEsol and RPBE, in our DFT code, 7 runs (112 to 113 atoms): 47 to 150 s each on one H100.", "r²SCAN relaxation of an element's crystal in our DFT code (2 atoms): 22 s on 8 vCPUs (AMD EPYC).", "PBEsol relaxation of an element's crystal in our DFT code (2 atoms): 14 s on 8 vCPUs (AMD EPYC).", "RPBE relaxation of an element's crystal in our DFT code (2 atoms): 13 s on 8 vCPUs (AMD EPYC).", "searches for lower electronic states, and single points in r²SCAN, PBEsol and RPBE, in our DFT code, 3 runs (112 atoms): 40 to 44 s each on one H200."]}